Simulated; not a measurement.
{"formula": "Cu2HgSnSe4", "space_group": "I-42m", "property": "thermal expansion", "method": {"name": "the quasi-harmonic approximation to first order (Grüneisen's relation), by finite displacements in r²SCAN", "program": "The DFT code for the forces and stresses, with our own scripts for the phonons and their sums", "known_error": "In our test of r²SCAN on 24 metals, mostly elements, the mean coefficient near 300 K was typically 10% from the measured one, and nine in ten were within 27%, while along an axis r²SCAN and PBEsol differed by up to 7 × 10⁻⁶/K in seven metals, and by 17 in a layered one."}, "notes": ["The phonons are frozen waves at 3 special wavevectors, in supercells of up to 32 atoms, with the crystal pulled and pushed by up to 0.8%.", "The modes and the stiffness are kept as at 0 K, so above 300 K a real crystal's coefficient usually rises further than these do.", "The full quasi-harmonic approximation, which lets the crystal soften as it swells, is no surer than the first order. Here the full approximation takes each frequency as a straight line in the strain. In our test on seven cubic crystals, a fifth to a third of its rise over the first-order value came from that simplification.", "The listed modes are at the volume of 0 K, and their Grüneisen parameters are for pressure from all sides. A single mode's is less sure than a group's, above all at a low frequency.", "In a metal the axes are much less sure than their mean.", "Left out are defects, melting and other changes of phase, and any anharmonicity beyond the modes' shift with strain.", "A mean coefficient is over the directions, and at one temperature unless a range is named. The bulk moduli are Reuss's bound. Those at 0 and 300 K are the static lattice's at those temperatures' volumes, so they have only the softening that comes from swelling. The modes are grouped by frequency, and their Grüneisen parameters are weighted by heat capacity. Those, the thermal pressures and any compliances are at the volume of 0 K with zero-point motion, and the mean coefficient is the thermal pressure over three times the modulus there.", "Wavevectors q are in the reciprocal axes of the conventional cell.", "The values leave out spin–orbit coupling.", "The remaining notes are on the crystal's structure and ground state.", "r²SCAN puts Cu's and Ag's filled d levels too high, so such a compound's gap is typically 0.6 to 1.1 eV too narrow, and can close."], "structure": {"cell": {"a": 5.864, "c": 11.482}, "sites": [["Cu", "4d", 0, 0.5, 0.25], ["Hg", "2a", 0, 0, 0], ["Sn", "2b", 0, 0, 0.5], ["Se", "8i", 0.2425, 0.2425, 0.3582]], "relaxed_in": "r²SCAN", "starting_structure": "a measured one from the Crystallography Open Database"}, "values": {"mean_linear_expansion_at_300_K_1e-6_per_K": 9.7, "expansion_by_axis_at_300_K_1e-6_per_K": {"a": 10.8, "b": 10.8, "c": 7.4}, "thermal_pressure_by_axis_at_300_K_MPa_per_K": {"a": 1.8, "b": 1.8, "c": 1.6}, "compliances_at_0_K_per_TPa": {"S11 + S12": 17.0, "S13": -11.4, "S33": 28.7}, "mean_linear_expansion_by_temperature_1e-6_per_K": {"100 K": 5.9, "200 K": 8.9, "300 K": 9.7, "400 K": 10.0, "500 K": 10.1, "700 K": 10.3, "1000 K": 10.4, "1300 K": 10.5}, "mean_linear_expansion_from_300_to_1000_K_1e-6_per_K": 10.2, "fully_quasi_harmonic_expansion_at_300_K_1e-6_per_K": 10.3, "electrons_part_of_expansion_1e-6_per_K": 0.1, "mean_gruneisen_parameter_at_300_K": 1.07, "mean_frequency_by_third_of_the_modes_cm-1": {"lowest": 49, "middle": 136, "highest": 194}, "gruneisen_parameter_by_third_of_the_modes": {"lowest": -0.6, "middle": 1.8, "highest": 2.1}, "part_of_mean_expansion_by_third_of_the_modes_1e-6_per_K": {"lowest": -1.8, "middle": 5.4, "highest": 6.0}, "thermal_pressure_at_300_K_MPa_per_K": 1.7, "zero_point_swelling_percent_of_volume": 0.42, "volume_at_300_K_Å3_per_atom": 24.92, "density_at_300_K_g_per_cm3": 6.35, "static_bulk_modulus_GPa": 60, "bulk_modulus_at_0_K_GPa": 59, "bulk_modulus_at_300_K_GPa": 58, "heat_capacity_at_constant_pressure_at_300_K_J_per_K_mol_atoms": 24.3, "specific_heat_at_300_K_J_per_g_K": 0.255, "calculated_wavevectors": [{"at": "q = (1/4, 0, 1/4)", "percent_of_zone": 25.0, "modes_as_cm-1_and_gruneisen_parameter": [[24, -0.6], [29, -0.6], [39, -0.8], [43, -1.0], [49, 0.2], [60, -0.1], [62, 0.5], [72, -0.4], [74, -0.4], [119, 1.8], [124, 1.9], [128, 1.9], [156, 2.1], [160, 2.0], [163, 1.8], [164, 1.8], [172, 2.4], [175, 2.01], [179, 2.69], [181, 2.63], [185, 2.49], [213, 1.49], [218, 1.38], [225, 1.44]]}, {"at": "q = (1/4, 0, 3/4)", "percent_of_zone": 25.0, "modes_as_cm-1_and_gruneisen_parameter": [[30, -1.1], [33, -0.9], [40, -0.3], [48, -0.8], [53, -0.5], [58, -1.1], [68, -0.5], [69, -0.5], [87, 1.2], [115, 1.6], [121, 1.9], [127, 1.9], [156, 2.1], [157, 2.2], [162, 2.0], [166, 1.8], [175, 2.35], [176, 2.37], [179, 2.42], [181, 2.77], [183, 2.26], [213, 1.47], [217, 1.37], [228, 1.4]]}, {"at": "q = (1/2, 1/4, 1/4)", "percent_of_zone": 50.0, "modes_as_cm-1_and_gruneisen_parameter": [[33, -1.0], [35, -0.7], [37, -0.6], [49, -1.0], [52, -0.8], [57, -0.5], [63, -0.2], [69, -0.1], [101, 1.4], [108, 1.3], [122, 1.8], [127, 1.9], [152, 2.1], [153, 2.0], [164, 2.1], [167, 1.9], [175, 2.07], [176, 2.79], [180, 2.58], [182, 2.41], [185, 2.3], [213, 1.43], [214, 1.42], [228, 1.39]]}]}, "measured": ["Measured: density 6.45 g/cm³ (tetragonal).", "Measured: density 6.47 g/cm³ (tetragonal).", "Measured: density 6.47 g/cm³ (tetragonal, experimental density).", "Measured: volume 24.25 Å³/atom (diffraction)."], "ground_state": {"method": "r²SCAN", "program": "dft", "energy_above_hull_meV_per_atom": 0, "magnetic_order": "none"}, "notes_on_the_results": {"notes": ["As a check, another set that samples the zone more coarsely (3 special wavevectors, in supercells of up to 32 atoms) gives a mean coefficient of 9.3 × 10⁻⁶/K and a mean Grüneisen parameter of 1.03, both at 300 K. Along an axis the two sets' coefficients differ by up to 0.9 × 10⁻⁶/K. Both sets were chosen by the learned potentials PET-OMAD and PET-MAD, which give 7.5 and 9.7 × 10⁻⁶/K for the mean coefficient at 300 K, on structures that the potentials relaxed and DFT didn't.", "In the coarser set of wavevectors, the Grüneisen parameters of the groups of modes differ by up to 0.14, and their mean frequencies by up to 1%.", "Modes with a negative Grüneisen parameter cancel 16% of what the rest adds to the mean coefficient. In the coarser set that share is 20%.", "In DFT the crystal has no imaginary mode at the wavevectors that were calculated for these numbers, near the volume that zero-point motion gives it. The electrons are smeared by 0.25 eV, which can hide an instability that comes from states near the Fermi level. The crystal is stable throughout the zone in the learned potentials PET-OMAD, PET-MAD and PET-OMat, on structures that the potentials relaxed and DFT didn't.", "A separate calculation of its harmonic spectrum, by frozen waves, found no imaginary mode at its own wavevectors."]}, "run_times": {"this_property": ["The learned potential PET-OMAD, relaxation, and quasi-harmonic phonons in supercells (8-atom unit cell): 92 s on 4 vCPUs (Intel Xeon).", "The learned potential PET-MAD, relaxation, and quasi-harmonic phonons in supercells (8-atom unit cell): 2.2 min on 4 vCPUs (Intel Xeon).", "The learned potential PET-OMat, relaxation, and quasi-harmonic phonons in supercells (8-atom unit cell): 87 s on 4 vCPUs (Intel Xeon).", "r²SCAN single point, 14 runs (8 atoms, 432 k-points): 51 to 78 s each on 4 vCPUs (Intel Xeon), summing to 15 min.", "r²SCAN single point, 256 runs (32 atoms): from 23 s (32 k-points) to 2.7 min (45 k-points) on 16 vCPUs, summing to 5.2 h.", "Together these used 85 vCPU-hours."]}}